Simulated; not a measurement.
{"formula": "Tl2Cu2Hf3Se8", "space_group": "C2/m", "property": "surface energy and band edges", "of": {"face": "(1 0 0)", "termination": "Se, with Tl at 1.75 Å beneath it as cut"}, "method": {"name": "r²SCAN+rVV10 on a slab, with HSE06 for the band edges that are marked so", "program": "dft", "known_error": "In our tests on ten faces, ionisation energies were on average 0.4 eV off in HSE06 and 0.8 in r²SCAN, and up to 1.1 and 1.7 too low (MgO), and seven faces' affinities 0.3 and 0.4 eV off on average, and up to 0.9 and 1.2; the surface energy is untested."}, "notes": ["The cut isn't flat, but goes round some atoms.", "The cut breaks 14.7 Tl–Se (3.27 to 3.64 Å) and 3.7 Hf–Se (2.68 Å) bonds per nm², for the two new faces together.", "The slab is bare and stoichiometric. A learned potential (PET-OMat) chose its cut and starting positions, from which r²SCAN+rVV10 relaxed it, with its middle held. A reconstruction may have been missed.", "The remaining notes are on the crystal's structure and ground state.", "r²SCAN+rVV10 puts Cu's and Ag's filled d levels too high, so such a compound's gap is typically 0.6 to 1.1 eV too narrow, and can close."], "values": {"surface_energy_J_per_m2": 0.52, "ionisation_energy_eV": 5.42, "electron_affinity_eV": 4.63, "ionisation_energy_hse06_eV": 5.74, "electron_affinity_hse06_eV": 4.45, "gap_at_face_eV": 0.79, "tensile_surface_stress_averaged_over_directions_N_per_m": 0.7, "outer_atoms_move_out_from_slab_middle_A": {"Se": -0.38}}, "structure": {"cell": {"a": 14.462, "b": 3.8, "c": 14.325, "beta": 113.88}, "sites": [["Tl", "4i", 0.1676, 0, 0.8009], ["Cu", "4i", 0.4586, 0, 0.8025], ["Hf", "2a", 0, 0, 0], ["Hf", "4i", 0.1562, 0, 0.3802], ["Se", "4i", 0.1448, 0, 0.1901], ["Se", "4i", 0.2003, 0, 0.5807], ["Se", "4i", 0.3906, 0, 0.041], ["Se", "4i", 0.4814, 0, 0.6452]], "relaxed_in": "r²SCAN+rVV10", "starting_structure": "a calculated one from the Materials Project", "slab": {"atoms": 45, "thickness_A": 19.8, "surface_cell": {"a": 3.8, "b": 14.32, "gamma": 90.0}}}, "ground_state": {"method": "r²SCAN+rVV10", "program": "dft", "energy_above_hull_meV_per_atom": 0, "magnetic_order": "none"}, "notes_on_the_results": {"notes": ["The values leave out spin–orbit coupling, which takes the crystal's gap from 0.79 to 0.75 eV, and can move both band edges."]}, "run_times": {"this_property": ["The learned potential PET-OMat, first guess at the structure, which DFT may not use (15 atoms): 8 s on 4 vCPUs (AMD EPYC).", "The learned potential PET-OMat, screening and relaxations of candidate slabs, 3 runs (at most 128 atoms): from 32 s (1 face) to 3.6 min (14 faces) on 16 vCPUs, summing to 5.5 min.", "r²SCAN+rVV10 relaxation in a fixed cell, 2 runs (30 atoms, 12 k-points, cell with vacuum): 3.5 min (9 steps) and 8.8 min (7 steps) on 4 vCPUs.", "r²SCAN+rVV10 relaxation in a fixed cell, 6 runs (cell with vacuum): from 14 s (15 atoms, 18 k-points, 5 steps) to 68 s (45 atoms, 12 k-points, 4 steps) on 16 vCPUs, summing to 5.2 min.", "r²SCAN+rVV10 single point, 4 runs: from 19 s (15 atoms, 15 k-points, cell with vacuum) to 2.7 min (30 atoms, 24 k-points, cell with vacuum) on 4 vCPUs, summing to 7.0 min.", "r²SCAN+rVV10 single point, 11 runs: from 13 s (15 atoms, 32 k-points, cell with vacuum) to 75 s (45 atoms, 16 k-points, cell with vacuum) on 16 vCPUs, summing to 6.4 min.", "r²SCAN+rVV10 single point with band energies, 4 runs (cell with vacuum): from 61 s (30 atoms, 32 k-points, bands at 32 k-points) to 2.1 min (45 atoms, 24 k-points, bands at 24 k-points) on 16 vCPUs (AMD EPYC), summing to 6.4 min.", "r²SCAN+rVV10 single point with band energies, 2 runs (15 atoms, bands at 1 k-point): 20 s (48 k-points) and 23 s (64 k-points) on 4 vCPUs (AMD EPYC).", "HSE06 single point with band energies (15 atoms, 48 k-points, bands at 5 k-points): 80 s on 16 vCPUs (AMD EPYC).", "HSE06 single point, 4 runs (cell with vacuum): from 31 s (15 atoms, 15 k-points) to 2.6 min (30 atoms, 10 k-points) on 16 vCPUs (AMD EPYC), summing to 8.0 min.", "Together these used 10 vCPU-hours.", "These runs were for 4 cuts of its faces together."]}}